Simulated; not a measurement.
{"formula": "NaClO3", "space_group": "P2_13", "property": "the elastic constants, and the bulk, shear and Young's moduli", "method": {"name": "small strains, starting from the crystal as relaxed in vdW-DF3-opt2", "program": "VASP 6.6.1", "run_in": "vdW-DF3-opt2", "as_run": ["VASP strained the relaxed crystal, in vdW-DF3-opt2."], "in_general": "The cell is strained slightly along each independent direction, its atoms are relaxed, and the elastic constants are read from the stresses, in the ground state's own method and magnetic order. The moduli are Hill's means for a dense polycrystal at 0 K. They say how a perfect crystal gives at first, and nothing of when it yields or breaks. Our DFT code, VASP or ABINIT gives the forces and stresses, and our own scripts fit the constants to them. Outside our DFT code they also relax the atoms, and they correct VASP's stress for its cutoff."}, "notes": ["VASP strained the relaxed crystal, in vdW-DF3-opt2."], "structure": {"cell": {"a": 6.534}, "sites": [["Na", "4a", 0.0695, 0.0695, 0.0695], ["Cl", "4a", 0.4146, 0.4146, 0.4146], ["O", "12b", 0.0027, 0.2014, 0.4054]], "relaxed_in": "vdW-DF3-opt2", "starting_structure": "a measured one from the Crystallography Open Database"}, "values": {"bulk_modulus_in_GPa": 31, "shear_modulus_in_GPa": 16, "Young's_modulus_in_GPa": 42}, "notes_on_the_results": {"notes": ["Elastic constants in GPa (atoms relaxed under strains of about 1%): C₁₁ = 60.4, C₁₂ = 16.6, C₄₄ = 13.5.", "A polycrystal, by Hill's mean: bulk modulus 31.2 GPa, shear modulus 16.4 GPa, Young's modulus 41.8 GPa, Poisson's ratio 0.28."]}, "run_times": {"this_calculation": ["The learned potential PET-OMat, finite-difference Hessian to precondition DFT's relaxation, 3 runs (20 atoms): 9 to 14 s each on 4 vCPUs (Intel Xeon), summing to 36 s.", "VASP, vdW-DF3-opt2 relaxation in a fixed cell for the elastic constants, 3 runs (20 atoms, 5×5×5 k-mesh): from 2.1 min (2 steps) to 4.0 min (3 steps) on 32 vCPUs (AMD EPYC), summing to 9.5 min.", "Together these used 5.1 vCPU-hours."]}}